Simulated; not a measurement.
{"formula": "La4AuGe", "space_group": "Pnma", "property": "relaxed structure and formation energy", "method": {"name": "r²SCAN", "program": "our DFT code", "known_error": "On alloys and other crystals with few anions or none in our tests, it missed measured formation enthalpies by 0.05 eV per atom and volumes by 1.5% on average. Its competing phases and elements may have used any of our builds. Put on one zero, their energies agreed within 0.13 meV per atom in nine of ten, but about one magnetic run in fifty ended in another state."}, "notes": ["A learned potential took the relaxation's first steps, and DFT finished it. No distortion of lower symmetry was looked for, except any that an order of spins or orbitals brings, so the crystal may be unstable against one.", "The values with spin–orbit coupling rest on a further run, with no atom moved and the spins started along c. All the others leave it out. In our tests on six compounds, our DFT code and VASP differed by 0.01 eV per atom on average in the coupling's effect on the formation energy.", "The hull is built from a list of measured and predicted phases of these elements, in the same method. Most of those were relaxed by a learned potential and then loosely by DFT, which in a few left the potential's cell as it was.", "In our tests the cohesive energies of 22 transition metals missed by 0.4 eV per atom on average, and a compound carries its elements' errors in proportion.", "The states at the Fermi level are averaged over about 0.1 eV.", "A label such as La1 counts that element's sites, in the structure's order.", "The formation energy is relative to double hcp La, fcc Au and diamond Ge.", "Our list of phases has no other structure of this formula, so none was compared.", "r²SCAN can give a metal moments that are too large, or that the real one lacks, and can choose the wrong order."], "structure": {"cell": {"a": 8.243, "b": 4.612, "c": 19.173}, "sites": [["La", "4c", 0.014, 0.25, 0.2201], ["La", "4c", 0.0258, 0.25, 0.928], ["La", "4c", 0.1347, 0.25, 0.4325], ["La", "4c", 0.1472, 0.25, 0.6563], ["Au", "4c", 0.2526, 0.25, 0.053], ["Ge", "4c", 0.2802, 0.25, 0.8091]], "relaxed_in": "r²SCAN", "before_relaxation": {"source": "a calculated one from the Alexandria database", "space_group": "Pnma", "cell": {"a": 8.302, "b": 4.556, "c": 19.124}, "sites": [["La", "4c", 0.0129, 0.25, 0.2232], ["La", "4c", 0.0272, 0.25, 0.927], ["La", "4c", 0.1395, 0.25, 0.4333], ["La", "4c", 0.1405, 0.25, 0.6575], ["Au", "4c", 0.2492, 0.25, 0.0556], ["Ge", "4c", 0.2779, 0.25, 0.809]]}}, "values": {"formation_energy_eV_per_atom": -0.663, "energy_above_hull_meV_per_atom": 37, "cohesive_energy_eV_per_atom": 4.5, "band_gap_eV": 0.0, "states_at_fermi_level_per_eV_per_atom": 0.68, "unenhanced_sommerfeld_coefficient_mJ_per_K2_per_mol_of_atoms": 1.61, "density_g_per_cm3": 7.52, "volume_Å3_per_atom": 30.37, "magnetic_order": "ferromagnetic", "kind_of_order_is_decided_in_this_method": true, "net_moment_μB_per_formula_unit": 1.14, "formation_energy_with_spin_orbit_eV_per_atom": -0.677, "band_gap_with_spin_orbit_eV": 0.0, "states_at_fermi_level_with_spin_orbit_per_eV_per_atom": 0.7, "dimensions_of_bonding": 3, "is_polar": false, "nearest_neighbours_Å": {"La–Au": 3.04, "La–Ge": 3.1}, "neighbours": {"La1": "4 Ge (2 at 3.33 and 2 at 3.39 Å), 6 La (2 at 3.56, 2 at 3.67 and 2 at 3.82 Å) and 1 Au at 3.76 Å", "La2": "3 Au (1 at 3.04 and 2 at 3.27 Å), 1 Ge at 3.10 Å and 7 La at 3.52 to 3.67 Å", "La3": "3 Au (1 at 3.16 and 2 at 3.39 Å), 2 Ge at 3.38 Å and 4 La (2 at 3.63 and 2 at 3.69 Å)", "La4": "2 Ge at 3.10 and 3.13 Å, 2 Au at 3.15 Å and 7 La at 3.52 to 3.82 Å", "Au": "9 La at 3.04 to 3.76 Å", "Ge": "9 La at 3.10 to 3.39 Å [tricapped trigonal prism]"}, "lowest_mixture_of_other_formulas": [{"formula": "La2Au", "space_group": "Pnma", "share_of_atoms": 0.5, "formation_energy_eV_per_atom": -0.632, "structure_is_from": "the Materials Project"}, {"formula": "La7Ge3", "space_group": "P6_3mc", "share_of_atoms": 0.37, "formation_energy_eV_per_atom": -0.696, "structure_is_from": "Alexandria"}, {"formula": "La4Ge3", "space_group": "I-43d", "share_of_atoms": 0.13, "formation_energy_eV_per_atom": -0.974, "structure_is_by_analogy": true}], "energy_above_that_mixture_meV_per_atom": 37}, "run_times": {"relaxation_and_ground_state": ["The learned potential PET-MAD, first guess at the structure, which DFT may not use (24 atoms): 11 s on 4 vCPUs (Intel Xeon).", "Our DFT code, r²SCAN single point, 2 runs (24 atoms): 76 s (48 k-points, light settings) and 1.9 min (18 k-points, spin-polarised) on 4 vCPUs (Intel Xeon).", "Our DFT code, r²SCAN single point, 14 runs (spin-polarised): from 57 s (24 atoms, 56 k-points, light settings) to 9.7 min (24 atoms, 140 k-points) on 16 vCPUs (Intel Xeon), summing to 53 min.", "Our DFT code, r²SCAN relaxation, 4 runs (spin-polarised): from 3.8 min (24 atoms, 48 k-points, 6 steps) to 7.2 min (24 atoms, 48 k-points, 8 steps) on 16 vCPUs (Intel Xeon), summing to 22 min.", "Our DFT code, r²SCAN single point, 3 runs (48 atoms, spin-polarised, light settings): from 15 min (24 k-points) to 28 min (28 k-points) on 16 vCPUs (Intel Xeon), summing to 61 min.", "Our DFT code, r²SCAN single point with band energies (24 atoms, 140 k-points, bands at 94 k-points, spin-polarised): 2.4 min on 16 vCPUs (AMD EPYC).", "Our DFT code, r²SCAN single point with density of states (24 atoms, 30 k-points, 240-point k-mesh for the density of states, spin-polarised): 62 s on 16 vCPUs (AMD EPYC).", "Our DFT code, r²SCAN+SOC single point with density of states (24 atoms, 30 k-points, 240-point k-mesh for the density of states): 17 min on 16 vCPUs (Intel Xeon).", "Together these used 42 vCPU-hours."]}}